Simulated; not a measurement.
{"formula": "SrH2", "space_group": "Pnma", "property": "relaxed structure and ground state", "method": {"name": "PBEsol", "program": "dft", "in_general": "The crystal is relaxed with density functional theory in a plane-wave PAW code, using PBEsol, a GGA functional, with spin. DFT starts from a learned potential's guess (PET-MAD or PET-OMat) where that lies near the starting structure, and from the starting structure too where the guess goes far. A few collinear magnetic orders are tried wherever a moment survives, and the relaxation keeps the starting symmetry unless such an order lowers it. All this is at 0 K, for perfectly ordered crystals, without zero-point energy, spin–orbit coupling, a Hubbard U or long-range dispersion forces."}, "values": {"volume_Å3_per_atom": 14.26, "density_g_per_cm3": 3.48, "formation_energy_eV_per_atom": -0.598, "band_gap_eV": 2.87, "least_direct_gap_eV": 3.65, "magnetic_order": "none"}, "structure": {"cell": {"a": 6.242, "b": 3.809, "c": 7.195}, "sites": [["Sr", "4c", 0.2393, 0.25, 0.111], ["H", "4c", 0.3535, 0.25, 0.4278], ["H", "4c", 0.4738, 0.25, 0.8179]], "relaxed_in": "PBEsol", "starting_structure": "a measured one, of the deuterated compound, from the Crystallography Open Database", "before_relaxation": {"space_group": "Pnma", "cell": {"a": 6.361, "b": 3.857, "c": 7.303}, "sites": [["Sr", "4c", 0.2393, 0.25, 0.1105], ["H", "4c", 0.37, 0.25, 0.42], ["H", "4c", 0.45, 0.25, 0.83]]}}, "measured": ["Measured at 293 K: a = 6.361 Å, b = 3.857 Å and c = 7.303 Å (European Journal of Solid State and Inorganic Chemistry 33, 453, 1996; COD 4030810). That crystal had deuterium in place of hydrogen. The relaxed volume is 4.5% smaller. In the measured cell, the relaxed fractional coordinates put every atom but H within 0.01 Å of its measured place, and every H within 0.18 Å."], "notes_on_the_results": {"notes": ["Relaxed SrH₂: space group Pnma, 12 atoms in the primitive cell, 14.26 Å³ per atom, 3.48 g/cm³", "Neighbours: Sr has 9 H at 2.39 to 2.76 Å. H1 has 4 Sr (3 at 2.39 and 1 at 2.42 Å). H2 has 5 Sr (1 at 2.57, 2 at 2.66 and 2 at 2.76 Å). The shortest Sr–Sr distance is 3.71 Å.", "DFT ends in this structure both from the starting structure and from a learned potential's guess.", "Formation energy: −0.598 eV per atom, from fcc Sr (space group Fm-3m) and H₂ molecules.", "Magnetism: no moments survive from a start with parallel spins.", "Band gap (PBEsol): 2.87 eV, indirect, from Γ to a point near k = (0.46, 0.36, 0). The least direct gap is 3.65 eV, at a point near k = (0, 0, 0.27). Here k is in the reciprocal axes of the conventional cell."]}, "run_times": {"this_calculation": ["PBEsol single point, 3 runs (12 atoms): from 5 s (54 k-points, spin-polarised) to 6 s (224 k-points) on 4 vCPUs (Intel Xeon), summing to 17 s.", "PBEsol relaxation, 2 runs (12 atoms): 5 s (45 k-points, 5 steps) and 6 s (54 k-points, 6 steps) on 4 vCPUs (Intel Xeon).", "PBEsol single point with band energies, 2 runs (12 atoms, 48 k-points): 5 s (bands at 31 k-points) and 7 s (bands at 88 k-points) on 4 vCPUs (Intel Xeon).", "Together these used 2.7 vCPU-minutes."]}}